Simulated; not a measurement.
{"formula": "Au6In2Sb", "space_group": "P-3m1", "property": "optical response and colour of a metal", "method": {"name": "r²SCAN", "program": "dft", "known_error": "In our tests on 21 metals, its reflectance near 633 nm missed the measured one by 4 percentage points in the median, but by 19 to 28 in copper, TiN and AuAl₂, and in an earlier test by 38 in VN."}, "notes": ["The spectrum is that of independent particles, without local fields or spin–orbit coupling. The free electrons' damping isn't calculated, but taken as 0.1 eV. The transitions between bands are smeared by 0.1 eV, and their lifetimes, which would smooth peaks and dips, are left out.", "A reflectance is a flat surface's at normal incidence, and the colour is that of its mirror reflection in daylight. They and ε are means over polarisations. The film is free-standing and has that mean ε, and the sunlight is AM1.5G. The sphere is far smaller than the wavelength, and a value for a range is a mean over photon energy. The dip is the lowest clear local minimum from 390 to 750 nm, and its place is only rough.", "r²SCAN puts the filled d bands of Au too high, so any transitions from them begin too low, in a true metal by some tenths of an eV.", "The lowest plasmon is taken as the first energy at which ε₁ rises through zero with an ε₂ under 2, or under 5 if that zero is sharp. The strongest peak of energy loss can lie far higher. Over 8 eV ε₁ often grazes zero, so the plasmon can be many eV wide, and another zero could have counted. Its energy hasn't been tested against measurement."], "caution": "The crystal's structure or ground state is in some doubt; see the notes after the results.", "structure": {"cell": {"a": 4.944, "c": 8.887}, "sites": [["Au", "2c", 0, 0, 0.3318], ["Au", "2d", "1/3", "2/3", 0.0012], ["Au", "2d", "1/3", "2/3", 0.3345], ["In", "2d", "1/3", "2/3", 0.6589], ["Sb", "1a", 0, 0, 0]], "relaxed_in": "r²SCAN", "starting_structure": "a calculated one from the Alexandria database"}, "values": {"unscreened_plasma_energy_of_free_electrons_eV": 7.03, "least_unscreened_plasma_energy_over_polarisations_eV": 5.83, "polarisation_of_plasmon_and_onset": "across c", "lowest_plasmon_eV": 9.87, "interband_onset_eV": null, "reflectance_percent": {"450 nm": 75, "550 nm": 72, "633 nm": 70, "650 nm": 71}, "permittivity_at_633_nm": {"ε1": -16, "ε2": 17}, "dip_in_reflectance": {"wavelength_nm": 630, "reflectance_percent": 70}, "interband_ε2": {"0.5 eV": 119, "0.75 eV": 51, "1 eV": 33, "1.25 eV": 25, "1.5 eV": 22, "2 eV": 17, "3 eV": 7.6, "5 eV": 4.7}, "plasmonic_quality_−ε1/ε2_at_633_nm": 0.92, "colour_CIELAB": {"L*": 88, "a*": 0, "b*": -2, "C*": 2}, "sunlight_absorbed_by_an_opaque_piece_percent": 21, "daylight_through_a_10_nm_film_percent": 22, "width_of_hyperbolic_range_eV": 0.0, "absorption_of_a_small_sphere_in_water_um2_per_um3": {"400 to 700 nm": 12, "700 to 1350 nm": 2.9}, "mean_interband_ε2_from_800_to_2500_nm": 42}, "ground_state": {"method": "r²SCAN", "program": "dft", "energy_above_hull_meV_per_atom": 51, "magnetic_order": "none"}, "notes_on_the_results": {"notes": ["The free electrons' plasma energy is 7.03 eV (7.6 across c and 5.8 along c). The plasmon is given for light polarised across c, where the crystal conducts best. With the transitions between bands, the lowest plasmon lies at 9.87 eV, where that polarisation's ε₁ rises through zero and ε₂, with the free electrons' part, is 1.5.", "For light polarised across c, the ε₂ of the transitions between bands is already over 1 at 0.3 eV, the lowest energy that is looked at, so no onset is given. A clear window, in which it stays under 1 just above the plasmon, is looked for only where the plasmon lies under 5 eV.", "At 633 nm, by axis, ε is −23 + 18i across c and −1.6 + 16i along c. Depending on the polarisation, it reflects 79% across c and 52% along c, a contrast of 27 points.", "The absorption of a small sphere of it in water has no strong, clear peak between 0.5 and 5 eV, but rises to 103 μm² per μm³ by 5 eV. The sphere's plasmon needs ε₁ near −3.5 and a small ε₂.", "The remaining notes are on the crystal's structure and ground state.", "The crystal's relaxation moved far from the starting structure.", "The crystal's relaxation began in space group C2/m with 9 atoms in the primitive cell, and ended within 0.03 Å of the higher symmetry of space group P-3m1."]}, "run_times": {"this_property": ["r²SCAN single point with independent-particle optics (9 atoms, 324 k-points, 133 bands, k·p interpolation between the k-points): 3.0 min on 4 vCPUs (AMD EPYC)."]}}